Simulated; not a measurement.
{"series": "one dangling bond's passivants (at H102, a dangling bond on Ge, backed by three Ge) in a stack of GeO₂ on Ge(001), by the passivant", "what_changes": "the passivant", "about": "These values are gathered from the members' own records, and the series may have further members that aren't given here. A pair of members is compared in the methods that have both. The methods disagree on it if two put it in opposite orders, each by more than any stated margin, and it's otherwise too close to tell if one is within that margin. Signs are counted likewise. A percentage is null where the mean size is within the margin. Agreement between methods doesn't show that they're right.", "quantities": [{"quantity": "the energy that passivation takes up, in eV, with atoms exchanged with their elements and the Fermi level at mid-gap in Ge", "methods_and_checks": ["Plane-wave PAW DFT, with waves that fade out about a cutoff of 510 eV and end at 561, the one k-point (¼, ¼, ¼) and 0.01 eV of Gaussian smearing. The meta-GGA r²SCAN and the screened hybrid HSE06 each relaxed all the atoms, at a fixed lattice. The learned potential PET-MAD proposed the forms. Each defect is in its lowest held charge, and a group such as OH is whole unless a note says otherwise. A layer's band edges are calculated apart, in the same functional on a k-mesh, and lined up by the potential at its inner atoms. They are the bulk material's, and lack a thin layer's confinement, though a monolayer's are those of the lone sheet. A crystal's have r²SCAN's shift from spin–orbit coupling, which nothing else has, and a glass's lie in the tails of its bands. Against 10 measured activation energies of H₂'s reaction with dangling bonds and of the H's loss, with zero-point terms, HSE06 was 0.35 eV off on average (16% of their size). That missed our marks, but beat predicting no change between like cases. The others' mean misses were: HISS 0.36 eV (17%), r²SCAN 0.39 eV (18%). At the Si and Ge of a channel, its barriers counted from H₂ in the gas were on average 0.33 eV too low (21%), and its energies to free an H atom 0.48 eV too high (18%). Some of the measured barriers count from H₂ dissolved in the oxide, which could move that first error by 0.1 eV (6%) either way. Those are all in Si, SiGe, SiC or SiO₂, and no other material's, passivant's or step's energy was checked. r²SCAN's anharmonic X–H stretches were on average 2.6% from 12 measured ones, some of them on free surfaces. That failed our check, as it did no better between like cases than predicting no change. Against 10 measured levels of dangling bonds at Si and SiC under SiO₂, HSE06 was 0.58 eV off on average (28% of the gap). That failed our check, as it did no better between like cases than predicting no change. On Si its +1/0 levels were on average 0.31 eV too low (28%), and its 0/−1 levels 0.13 eV too high (12%). On SiC those of a C adatom over a second-layer C, which may not be the measured centre, were 2.01 eV too high (62%). Against 46 measured levels of main-group defects in bulk crystals, placed in the middle of such stacks' channels, HSE06 gave a value for 43, and was 0.13 eV off on average (7% of the gap). That missed our marks, but beat predicting no change between like cases. Against 24 measured levels of transition metals placed likewise, HSE06 was 0.18 eV off on average (13% of the gap). That passed our check. Against 9 measured levels in insulators, which are less surely assigned, HSE06 gave a value for 7, and was 0.54 eV off on average (8% of the insulator's calculated gap), mostly too low. That missed our marks, but beat predicting no change between like cases. Against 36 measured valence offsets at insulators, HSE06 was 0.73 eV off on average (36% of their size), mostly too low. That missed our marks, but beat predicting no change between like cases. HSE06's isotropic hyperfine couplings were a median of 22% from 9 measured ones. That missed our marks, but beat predicting no change between like cases. For GeO₂ on Ge(001), the HSE06 barrier for holes from Ge into amorphous GeO₂, as a mean over its interfaces, is 0.64 eV (16%) under the median of 3 laboratories' measurements, which span 0.9 eV. "], "members": [{"member": "As in place of the Ge", "note": "At mid-gap HSE06 has the charge −1 when bare, and 0 with the passivant.", "HSE06": -0.64, "HISS": -0.81, "r²SCAN": -0.61}, {"member": "B in place of the Ge", "note": "At mid-gap HSE06 has the charge −1 when bare, and 0 with the passivant. With the passivant: In HSE06 the far atoms' potential fits the model of charge −3 and −4 poorly, so its correction is less sure.", "HSE06": 1.62, "HISS": 1.64, "r²SCAN": 1.59}, {"member": "Br", "note": "At mid-gap HSE06 has the charge −1 when bare, and 0 with the passivant. The stack was built round an H atom at this site, so a larger passivant may have less room than one that was there as the insulator grew.", "HSE06": -0.04, "HISS": -0.32, "r²SCAN": -0.23}, {"member": "Cl", "note": "At mid-gap HSE06 has the charge −1 when bare, and 0 with the passivant. The stack was built round an H atom at this site, so a larger passivant may have less room than one that was there as the insulator grew.", "HSE06": -0.66, "HISS": -0.95, "r²SCAN": -0.84}, {"member": "F", "note": "At mid-gap HSE06 has the charge −1 when bare, and 0 with the passivant. The stack was built round an H atom at this site, so a larger passivant may have less room than one that was there as the insulator grew.", "HSE06": -3.13, "HISS": -3.5, "r²SCAN": -3.23}, {"member": "H", "note": "At mid-gap HSE06 has the charge −1 when bare, and 0 with the passivant.", "HSE06": -0.34, "HISS": -0.58, "r²SCAN": -0.29}, {"member": "N in place of the Ge", "note": "At mid-gap HSE06 has the charge −1 when bare, and 0 with the passivant.", "HSE06": 1.78, "HISS": 2.0, "r²SCAN": 1.59}, {"member": "NH₂", "note": "At mid-gap HSE06 has the charge −1 when bare, and 0 with the passivant. The stack was built round an H atom at this site, so a larger passivant may have less room than one that was there as the insulator grew. In HSE06 the passivant isn't only a cap, as it also bonds to other atoms: in charge 0, Ge123. Such a charge's energies aren't those of one bond.", "HSE06": -1.16, "HISS": -1.43, "r²SCAN": -1.29}, {"member": "O", "note": "At mid-gap HSE06 has the charge −1 when bare, and −1 with the passivant. The stack was built round an H atom at this site, so a larger passivant may have less room than one that was there as the insulator grew. In HSE06 the passivant isn't only a cap, as it also bonds to other atoms: in charge −1, Ge123. Such a charge's energies aren't those of one bond.", "HSE06": -1.89, "HISS": -2.08, "r²SCAN": -2.11}, {"member": "OH", "note": "At mid-gap HSE06 has the charge −1 when bare, and 0 with the passivant. The stack was built round an H atom at this site, so a larger passivant may have less room than one that was there as the insulator grew. In HSE06 the passivant isn't only a cap, as it also bonds to other atoms: in charge 0, Ge123. Such a charge's energies aren't those of one bond.", "HSE06": -2.58, "HISS": -2.91, "r²SCAN": -2.69}, {"member": "P in place of the Ge", "note": "At mid-gap HSE06 has the charge −1 when bare, and 0 with the passivant.", "HSE06": -0.35, "HISS": -0.43, "r²SCAN": -0.32}, {"member": "Sb in place of the Ge", "note": "At mid-gap HSE06 has the charge −1 when bare, and 0 with the passivant. With the passivant: In HSE06 the far atoms' potential fits the model of charge −2 poorly, so its correction is less sure.", "HSE06": -0.57, "HISS": -0.81, "r²SCAN": -0.57}], "agreement": {"margin": 0.05, "all methods": {"on_each_member's_sign": {"agree": 11, "disagree": 0, "too_close_to_tell": 1}, "on_each_pair's_order": {"agree": 62, "disagree": 0, "too_close_to_tell": 4}}, "HISS against HSE06": {"on_each_member's_sign": {"agree": 11, "disagree": 0, "too_close_to_tell": 1}, "on_each_pair's_order": {"agree": 63, "disagree": 0, "too_close_to_tell": 3}, "mean_difference": -0.185, "mean_absolute_difference_as_percent_of_the_mean_size": 18.3, "mean_absolute_difference_in_changes_between_members_as_percent_of_their_mean_size": 10.8}, "r²SCAN against HSE06": {"on_each_member's_sign": {"agree": 11, "disagree": 0, "too_close_to_tell": 1}, "on_each_pair's_order": {"agree": 62, "disagree": 0, "too_close_to_tell": 4}, "mean_difference": -0.0867, "mean_absolute_difference_as_percent_of_the_mean_size": 8.5, "mean_absolute_difference_in_changes_between_members_as_percent_of_their_mean_size": 7.0}}}, {"quantity": "the level 0/−1 with the passivant, in eV over the valence edge of Ge", "methods_and_checks": ["Plane-wave PAW DFT, with waves that fade out about a cutoff of 510 eV and end at 561, the one k-point (¼, ¼, ¼) and 0.01 eV of Gaussian smearing. The meta-GGA r²SCAN and the screened hybrid HSE06 each relaxed all the atoms, at a fixed lattice. The learned potential PET-MAD proposed the forms. Each defect is in its lowest held charge, and a group such as OH is whole unless a note says otherwise. A layer's band edges are calculated apart, in the same functional on a k-mesh, and lined up by the potential at its inner atoms. They are the bulk material's, and lack a thin layer's confinement, though a monolayer's are those of the lone sheet. A crystal's have r²SCAN's shift from spin–orbit coupling, which nothing else has, and a glass's lie in the tails of its bands. Against 10 measured activation energies of H₂'s reaction with dangling bonds and of the H's loss, with zero-point terms, HSE06 was 0.35 eV off on average (16% of their size). That missed our marks, but beat predicting no change between like cases. The others' mean misses were: HISS 0.36 eV (17%), r²SCAN 0.39 eV (18%). At the Si and Ge of a channel, its barriers counted from H₂ in the gas were on average 0.33 eV too low (21%), and its energies to free an H atom 0.48 eV too high (18%). Some of the measured barriers count from H₂ dissolved in the oxide, which could move that first error by 0.1 eV (6%) either way. Those are all in Si, SiGe, SiC or SiO₂, and no other material's, passivant's or step's energy was checked. r²SCAN's anharmonic X–H stretches were on average 2.6% from 12 measured ones, some of them on free surfaces. That failed our check, as it did no better between like cases than predicting no change. Against 10 measured levels of dangling bonds at Si and SiC under SiO₂, HSE06 was 0.58 eV off on average (28% of the gap). That failed our check, as it did no better between like cases than predicting no change. On Si its +1/0 levels were on average 0.31 eV too low (28%), and its 0/−1 levels 0.13 eV too high (12%). On SiC those of a C adatom over a second-layer C, which may not be the measured centre, were 2.01 eV too high (62%). Against 46 measured levels of main-group defects in bulk crystals, placed in the middle of such stacks' channels, HSE06 gave a value for 43, and was 0.13 eV off on average (7% of the gap). That missed our marks, but beat predicting no change between like cases. Against 24 measured levels of transition metals placed likewise, HSE06 was 0.18 eV off on average (13% of the gap). That passed our check. Against 9 measured levels in insulators, which are less surely assigned, HSE06 gave a value for 7, and was 0.54 eV off on average (8% of the insulator's calculated gap), mostly too low. That missed our marks, but beat predicting no change between like cases. Against 36 measured valence offsets at insulators, HSE06 was 0.73 eV off on average (36% of their size), mostly too low. That missed our marks, but beat predicting no change between like cases. HSE06's isotropic hyperfine couplings were a median of 22% from 9 measured ones. That missed our marks, but beat predicting no change between like cases. For GeO₂ on Ge(001), the HSE06 barrier for holes from Ge into amorphous GeO₂, as a mean over its interfaces, is 0.64 eV (16%) under the median of 3 laboratories' measurements, which span 0.9 eV. "], "members": [{"member": "B in place of the Ge", "note": "With the passivant: In HSE06 the far atoms' potential fits the model of charge −3 and −4 poorly, so its correction is less sure.", "HSE06": 0.39, "HISS": 0.61, "TASK": 0.32, "r²SCAN": 0.14}, {"member": "N in place of the Ge", "HSE06": 0.38, "HISS": 0.61, "TASK": 0.3, "r²SCAN": 0.09}], "agreement": {"margin": 0.05, "HISS against HSE06": {"on_each_member's_sign": {"agree": 2, "disagree": 0}, "on_each_pair's_order": {"agree": 0, "disagree": 0, "too_close_to_tell": 1}, "mean_difference": 0.225, "mean_absolute_difference_as_percent_of_the_mean_size": 58.4, "mean_absolute_difference_in_changes_between_members_as_percent_of_their_mean_size": null}, "TASK against HSE06": {"on_each_member's_sign": {"agree": 2, "disagree": 0}, "on_each_pair's_order": {"agree": 0, "disagree": 0, "too_close_to_tell": 1}, "mean_difference": -0.075, "mean_absolute_difference_as_percent_of_the_mean_size": 19.5, "mean_absolute_difference_in_changes_between_members_as_percent_of_their_mean_size": null}, "r²SCAN against HSE06": {"on_each_member's_sign": {"agree": 2, "disagree": 0}, "on_each_pair's_order": {"agree": 0, "disagree": 0, "too_close_to_tell": 1}, "mean_difference": -0.27, "mean_absolute_difference_as_percent_of_the_mean_size": 70.1, "mean_absolute_difference_in_changes_between_members_as_percent_of_their_mean_size": null}}}, {"quantity": "the level −1/−2 with the passivant, in eV over the valence edge of Ge", "methods_and_checks": ["Plane-wave PAW DFT, with waves that fade out about a cutoff of 510 eV and end at 561, the one k-point (¼, ¼, ¼) and 0.01 eV of Gaussian smearing. The meta-GGA r²SCAN and the screened hybrid HSE06 each relaxed all the atoms, at a fixed lattice. The learned potential PET-MAD proposed the forms. Each defect is in its lowest held charge, and a group such as OH is whole unless a note says otherwise. A layer's band edges are calculated apart, in the same functional on a k-mesh, and lined up by the potential at its inner atoms. They are the bulk material's, and lack a thin layer's confinement, though a monolayer's are those of the lone sheet. A crystal's have r²SCAN's shift from spin–orbit coupling, which nothing else has, and a glass's lie in the tails of its bands. Against 10 measured activation energies of H₂'s reaction with dangling bonds and of the H's loss, with zero-point terms, HSE06 was 0.35 eV off on average (16% of their size). That missed our marks, but beat predicting no change between like cases. The others' mean misses were: HISS 0.36 eV (17%), r²SCAN 0.39 eV (18%). At the Si and Ge of a channel, its barriers counted from H₂ in the gas were on average 0.33 eV too low (21%), and its energies to free an H atom 0.48 eV too high (18%). Some of the measured barriers count from H₂ dissolved in the oxide, which could move that first error by 0.1 eV (6%) either way. Those are all in Si, SiGe, SiC or SiO₂, and no other material's, passivant's or step's energy was checked. r²SCAN's anharmonic X–H stretches were on average 2.6% from 12 measured ones, some of them on free surfaces. That failed our check, as it did no better between like cases than predicting no change. Against 10 measured levels of dangling bonds at Si and SiC under SiO₂, HSE06 was 0.58 eV off on average (28% of the gap). That failed our check, as it did no better between like cases than predicting no change. On Si its +1/0 levels were on average 0.31 eV too low (28%), and its 0/−1 levels 0.13 eV too high (12%). On SiC those of a C adatom over a second-layer C, which may not be the measured centre, were 2.01 eV too high (62%). Against 46 measured levels of main-group defects in bulk crystals, placed in the middle of such stacks' channels, HSE06 gave a value for 43, and was 0.13 eV off on average (7% of the gap). That missed our marks, but beat predicting no change between like cases. Against 24 measured levels of transition metals placed likewise, HSE06 was 0.18 eV off on average (13% of the gap). That passed our check. Against 9 measured levels in insulators, which are less surely assigned, HSE06 gave a value for 7, and was 0.54 eV off on average (8% of the insulator's calculated gap), mostly too low. That missed our marks, but beat predicting no change between like cases. Against 36 measured valence offsets at insulators, HSE06 was 0.73 eV off on average (36% of their size), mostly too low. That missed our marks, but beat predicting no change between like cases. HSE06's isotropic hyperfine couplings were a median of 22% from 9 measured ones. That missed our marks, but beat predicting no change between like cases. For GeO₂ on Ge(001), the HSE06 barrier for holes from Ge into amorphous GeO₂, as a mean over its interfaces, is 0.64 eV (16%) under the median of 3 laboratories' measurements, which span 0.9 eV. "], "members": [{"member": "B in place of the Ge", "note": "In HSE06 these two charges are never the lowest together. With the passivant: In HSE06 the far atoms' potential fits the model of charge −3 and −4 poorly, so its correction is less sure.", "HSE06": 1.15, "HISS": 1.51, "TASK": 1.21, "r²SCAN": 0.93}, {"member": "N in place of the Ge", "HSE06": 0.39, "HISS": 0.51, "TASK": 0.14, "r²SCAN": 0.14}], "agreement": {"margin": 0.05, "HISS against HSE06": {"on_each_member's_sign": {"agree": 2, "disagree": 0}, "on_each_pair's_order": {"agree": 1, "disagree": 0}, "mean_difference": 0.24, "mean_absolute_difference_as_percent_of_the_mean_size": 31.2, "mean_absolute_difference_in_changes_between_members_as_percent_of_their_mean_size": 31.6}, "TASK against HSE06": {"on_each_member's_sign": {"agree": 2, "disagree": 0}, "on_each_pair's_order": {"agree": 1, "disagree": 0}, "mean_difference": -0.095, "mean_absolute_difference_as_percent_of_the_mean_size": 20.1, "mean_absolute_difference_in_changes_between_members_as_percent_of_their_mean_size": 40.8}, "r²SCAN against HSE06": {"on_each_member's_sign": {"agree": 2, "disagree": 0}, "on_each_pair's_order": {"agree": 1, "disagree": 0}, "mean_difference": -0.235, "mean_absolute_difference_as_percent_of_the_mean_size": 30.5, "mean_absolute_difference_in_changes_between_members_as_percent_of_their_mean_size": 3.9}}}, {"quantity": "the binding energy against the free atoms or radicals, in eV, with the Fermi level at mid-gap in Ge", "methods_and_checks": ["Plane-wave PAW DFT, with waves that fade out about a cutoff of 510 eV and end at 561, the one k-point (¼, ¼, ¼) and 0.01 eV of Gaussian smearing. The meta-GGA r²SCAN and the screened hybrid HSE06 each relaxed all the atoms, at a fixed lattice. The learned potential PET-MAD proposed the forms. Each defect is in its lowest held charge, and a group such as OH is whole unless a note says otherwise. A layer's band edges are calculated apart, in the same functional on a k-mesh, and lined up by the potential at its inner atoms. They are the bulk material's, and lack a thin layer's confinement, though a monolayer's are those of the lone sheet. A crystal's have r²SCAN's shift from spin–orbit coupling, which nothing else has, and a glass's lie in the tails of its bands. Against 10 measured activation energies of H₂'s reaction with dangling bonds and of the H's loss, with zero-point terms, HSE06 was 0.35 eV off on average (16% of their size). That missed our marks, but beat predicting no change between like cases. The others' mean misses were: HISS 0.36 eV (17%), r²SCAN 0.39 eV (18%). At the Si and Ge of a channel, its barriers counted from H₂ in the gas were on average 0.33 eV too low (21%), and its energies to free an H atom 0.48 eV too high (18%). Some of the measured barriers count from H₂ dissolved in the oxide, which could move that first error by 0.1 eV (6%) either way. Those are all in Si, SiGe, SiC or SiO₂, and no other material's, passivant's or step's energy was checked. r²SCAN's anharmonic X–H stretches were on average 2.6% from 12 measured ones, some of them on free surfaces. That failed our check, as it did no better between like cases than predicting no change. Against 10 measured levels of dangling bonds at Si and SiC under SiO₂, HSE06 was 0.58 eV off on average (28% of the gap). That failed our check, as it did no better between like cases than predicting no change. On Si its +1/0 levels were on average 0.31 eV too low (28%), and its 0/−1 levels 0.13 eV too high (12%). On SiC those of a C adatom over a second-layer C, which may not be the measured centre, were 2.01 eV too high (62%). Against 46 measured levels of main-group defects in bulk crystals, placed in the middle of such stacks' channels, HSE06 gave a value for 43, and was 0.13 eV off on average (7% of the gap). That missed our marks, but beat predicting no change between like cases. Against 24 measured levels of transition metals placed likewise, HSE06 was 0.18 eV off on average (13% of the gap). That passed our check. Against 9 measured levels in insulators, which are less surely assigned, HSE06 gave a value for 7, and was 0.54 eV off on average (8% of the insulator's calculated gap), mostly too low. That missed our marks, but beat predicting no change between like cases. Against 36 measured valence offsets at insulators, HSE06 was 0.73 eV off on average (36% of their size), mostly too low. That missed our marks, but beat predicting no change between like cases. HSE06's isotropic hyperfine couplings were a median of 22% from 9 measured ones. That missed our marks, but beat predicting no change between like cases. For GeO₂ on Ge(001), the HSE06 barrier for holes from Ge into amorphous GeO₂, as a mean over its interfaces, is 0.64 eV (16%) under the median of 3 laboratories' measurements, which span 0.9 eV. "], "members": [{"member": "Br", "note": "At mid-gap HSE06 has the charge −1 when bare, and 0 with the passivant. The stack was built round an H atom at this site, so a larger passivant may have less room than one that was there as the insulator grew.", "HSE06": 1.17, "HISS": 1.38, "r²SCAN": 1.38}, {"member": "Cl", "note": "At mid-gap HSE06 has the charge −1 when bare, and 0 with the passivant. The stack was built round an H atom at this site, so a larger passivant may have less room than one that was there as the insulator grew.", "HSE06": 1.96, "HISS": 2.16, "r²SCAN": 2.13}, {"member": "F", "note": "At mid-gap HSE06 has the charge −1 when bare, and 0 with the passivant. The stack was built round an H atom at this site, so a larger passivant may have less room than one that was there as the insulator grew.", "HSE06": 3.9, "HISS": 4.15, "r²SCAN": 4.09}, {"member": "H", "note": "At mid-gap HSE06 has the charge −1 when bare, and 0 with the passivant.", "HSE06": 2.6, "HISS": 2.84, "r²SCAN": 2.63}, {"member": "NH₂", "note": "At mid-gap HSE06 has the charge −1 when bare, and 0 with the passivant. The stack was built round an H atom at this site, so a larger passivant may have less room than one that was there as the insulator grew. In HSE06 the passivant isn't only a cap, as it also bonds to other atoms: in charge 0, Ge123. Such a charge's energies aren't those of one bond.", "HSE06": 2.64, "HISS": 2.78, "r²SCAN": 2.77}, {"member": "O", "note": "At mid-gap HSE06 has the charge −1 when bare, and −1 with the passivant. The stack was built round an H atom at this site, so a larger passivant may have less room than one that was there as the insulator grew. In HSE06 the passivant isn't only a cap, as it also bonds to other atoms: in charge −1, Ge123. Such a charge's energies aren't those of one bond.", "HSE06": 4.6, "HISS": 4.61, "r²SCAN": 4.94}, {"member": "OH", "note": "At mid-gap HSE06 has the charge −1 when bare, and 0 with the passivant. The stack was built round an H atom at this site, so a larger passivant may have less room than one that was there as the insulator grew. In HSE06 the passivant isn't only a cap, as it also bonds to other atoms: in charge 0, Ge123. Such a charge's energies aren't those of one bond.", "HSE06": 2.97, "HISS": 3.14, "r²SCAN": 3.14}], "agreement": {"margin": 0.05, "all methods": {"on_each_member's_sign": {"agree": 7, "disagree": 0}, "on_each_pair's_order": {"agree": 20, "disagree": 1}}, "HISS against HSE06": {"on_each_member's_sign": {"agree": 7, "disagree": 0}, "on_each_pair's_order": {"agree": 20, "disagree": 0, "too_close_to_tell": 1}, "mean_difference": 0.174, "mean_absolute_difference_as_percent_of_the_mean_size": 6.1, "mean_absolute_difference_in_changes_between_members_as_percent_of_their_mean_size": 6.6}, "r²SCAN against HSE06": {"on_each_member's_sign": {"agree": 7, "disagree": 0}, "on_each_pair's_order": {"agree": 20, "disagree": 0, "too_close_to_tell": 1}, "mean_difference": 0.177, "mean_absolute_difference_as_percent_of_the_mean_size": 6.3, "mean_absolute_difference_in_changes_between_members_as_percent_of_their_mean_size": 7.6}}}]}